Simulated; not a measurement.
{"formula": "BiSe2", "space_group": "C2/m", "property": "Bader charges", "method": {"name": "r²SCAN+rVV10, with Bader's analysis of the density", "program": "our DFT code", "known_error": "In our tests on over 100 crystals, our DFT code's and VASP's mean charges of an element differed by 0.01 e in the median, and by about 0.3 e at most, in perchlorates, where our DFT code's match a calculation with all the electrons."}, "notes": ["Sites are numbered by element in the order of the structure's list, and are given only where an element's atoms differ by 0.05 e or more.", "A Bader charge is not an oxidation state: in a salt it's usually smaller, and in an alloy it also counts how the atoms share the space.", "Our own script averages the atoms' charges, and gives any maximum of the density on a bond between two like atoms of a non-metal or metalloid to those atoms.", "The values leave out spin–orbit coupling.", "The remaining notes are on the crystal's structure and ground state.", "The ground state's two gaps alone don't show whether spin–orbit coupling has inverted the bands.", "Without spin–orbit coupling, the gap in r²SCAN+rVV10 of a compound of Pb, Bi or Po can be far wider than the real one, as it is in PbTe and Bi₂Te₃.", "With spin–orbit coupling a gap in r²SCAN+rVV10 is usually too narrow, unless the bands are inverted, so it needn't be nearer the real one than the gap without."], "structure": {"cell": {"a": 16.75, "b": 4.163, "c": 12.068, "beta": 127.48}, "sites": [["Bi", "4i", 0.1102, 0, 0.3941], ["Bi", "4i", 0.1988, 0, 0.0945], ["Se", "4i", 0.1551, 0, 0.8367], ["Se", "4i", 0.2895, 0, 0.6558], ["Se", "4i", 0.4152, 0, 0.4567], ["Se", "4i", 0.4635, 0, 0.0591]], "relaxed_in": "r²SCAN+rVV10", "starting_structure": "a calculated one from the Materials Project"}, "values": {"mean_charges_e": {"Bi": 1.12, "Se": -0.56}, "charges_of_unlike_sites_e": {"Se1": -0.71, "Se2": -0.74, "Se3": -0.37, "Se4": -0.42}, "mean_basin_volumes_Å3": {"Bi": 24.9, "Se": 29.3}}, "ground_state": {"method": "r²SCAN+rVV10", "program": "our DFT code", "energy_above_hull_meV_per_atom": 15, "magnetic_order": "none"}, "run_times": {"this_property": ["Our DFT code, r²SCAN+rVV10 single point with Bader charges (12 atoms, 120 k-points): 17 s on 16 vCPUs (AMD EPYC)."]}}